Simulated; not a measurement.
{"formula": "YbAlO3", "space_group": "Pnma", "property": "Bader charges", "method": {"name": "r²SCAN, with Bader's analysis of the density", "program": "our DFT code", "known_error": "In our tests on over 100 crystals, our DFT code's and VASP's mean charges of an element differed by 0.01 e in the median, and by about 0.3 e at most, in perchlorates, where our DFT code's match a calculation with all the electrons."}, "notes": ["A Bader charge is not an oxidation state: in a salt it's usually smaller, and in an alloy it also counts how the atoms share the space.", "Our own script averages the atoms' charges, and gives any maximum of the density on a bond between two like atoms of a non-metal or metalloid to those atoms.", "The values leave out spin–orbit coupling.", "The remaining notes are on the crystal's structure and ground state.", "r²SCAN binds trivalent Yb too weakly, by about 0.6 eV for each Yb atom beyond its usual error, and divalent YbCl₂ by 0.4, in our tests against measurement. It also puts Yb's filled 4f levels too high, which narrows the gap of a compound of divalent Yb or closes it.", "Beside the open 4f shell of trivalent Ce, Eu or Yb, the gap in r²SCAN usually opens at the 4f levels, and was 4 to 8 times too narrow in our tests on five oxides.", "With spin–orbit coupling a gap in r²SCAN is usually too narrow, so it needn't be nearer the real one than the gap without.", "r²SCAN can choose the wrong magnetic order, or give one to a crystal that really has none."], "caution": "The crystal's structure or ground state is in some doubt; see the notes after the results.", "structure": {"cell": {"a": 5.31, "b": 7.311, "c": 5.131}, "sites": [["Yb", "4c", 0.0567, 0.25, 0.4901], ["Al", "4a", 0, 0, 0], ["O", "4c", 0.474, 0.25, 0.5894], ["O", "8d", 0.1991, 0.5457, 0.6988]], "relaxed_in": "r²SCAN", "starting_structure": "a calculated one from the Materials Project"}, "values": {"mean_charges_e": {"Yb": 2.16, "Al": 2.59, "O": -1.58}, "mean_basin_volumes_Å3": {"Yb": 11.5, "Al": 3.1, "O": 11.7}}, "ground_state": {"method": "r²SCAN", "program": "our DFT code", "energy_above_hull_meV_per_atom": 23, "magnetic_order": "ferromagnetic", "kind_of_order_is_decided_in_this_method": false}, "notes_on_the_results": {"notes": ["The remaining notes are on the crystal's structure and ground state.", "Learned potentials relaxed some other structures of this formula and put them higher, and DFT didn't calculate them, so one may still be lower.", "The magnetic order is undecided, since the lowest states are too close to rank with confidence.", "The gap depends on the order: in r²SCAN and on the same k-points, another state, with opposed spins and no net moment, has a gap that is 0.05 eV wider."]}, "run_times": {"this_property": ["Our DFT code, r²SCAN single point with Bader charges (20 atoms, 192 k-points, spin-polarised): 87 s on 16 vCPUs (Intel Xeon)."]}}